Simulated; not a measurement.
{"formula": "Mg14ZnGa", "space_group": "P-6m2", "property": "plasma frequency and Fermi velocity", "method": {"name": "r²SCAN", "program": "The DFT code and BoltzTraP2 26.3.1", "known_error": "In our tests on 28 metals, its plasma frequencies missed the measured ones by 13% in the median and were mostly too high, most of all in the magnets Fe and FeSn, at 1.7 and 2.6 times the measured."}, "notes": ["BoltzTraP2 interpolated the bands from 2254 irreducible k-points. The sums over the Fermi surface are at 300 K, without spin–orbit coupling. The plasma frequency is Drude's, unscreened. All electrons are taken to have one mean free path λ, which isn't calculated. Correlations that make electrons heavier are left out."], "values": {"plasma_frequency_eV": 5.62, "rms_fermi_velocity_1e5_m_per_s": 8.6, "resistivity_times_mean_free_path_1e-16_ohm_m2": 14.1, "lowest_plasma_frequency_eV": 5.49, "highest_plasma_frequency_eV": 5.88, "resistivity_times_mean_free_path_along_best_axis_1e-16_ohm_m2": 13.1, "resistivity_times_mean_free_path_along_worst_axis_1e-16_ohm_m2": 14.7}, "structure": {"cell": {"a": 6.25, "c": 10.077}, "sites": [["Mg", "2g", 0, 0, 0.2501], ["Mg", "3j", 0.8339, 0.1661, 0], ["Mg", "3k", 0.8337, 0.1663, 0.5], ["Mg", "6n", 0.4971, 0.5029, 0.2488], ["Zn", "1c", "1/3", "2/3", 0], ["Ga", "1d", "1/3", "2/3", 0.5]], "relaxed_in": "r²SCAN", "starting_structure": "a calculated one from the Materials Project"}, "ground_state": {"method": "r²SCAN", "program": "dft", "energy_above_hull_meV_per_atom": 36, "magnetic_order": "none"}, "notes_on_the_results": {"notes": ["The plasma frequency is 5.49 eV in the ab plane and 5.88 along c, with a root mean square of 5.62. On their own k-mesh, these sums have 0.35 states per eV and atom at the Fermi level.", "The resistivity times λ is 14.7 × 10⁻¹⁶ Ω m² in the ab plane and 13.1 along c, with a harmonic mean of 14.1."]}, "run_times": {"this_property": ["r²SCAN single point with band energies, 12 runs (16 atoms, 196 k-points): from 9 s (bands at 30 k-points) to 95 s (bands at 850 k-points) on 16 vCPUs, summing to 11 min.", "BoltzTraP2, band interpolation and Boltzmann transport, 6 runs (16 atoms): from 9 s (10 bands, 30 irreducible k-points) to 61 s (11 bands, 2,254 irreducible k-points) on 4 vCPUs (AMD EPYC), summing to 2.1 min.", "Together these used 3.2 vCPU-hours."]}}